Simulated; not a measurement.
{"formula": "LaAlO3", "space_group": "R-3c", "property": "the elastic constants, and the bulk, shear and Young's moduli", "method": {"name": "small strains, starting from the crystal as relaxed in PBE+D3", "program": "our DFT code", "run_in": "PBE+D3", "as_run": ["Our DFT code strained the relaxed crystal, in PBE+D3."], "in_general": "The cell is strained slightly along each independent direction, its atoms are relaxed, and the elastic constants are read from the stresses, in the ground state's own method and magnetic order. The moduli are Hill's means for a dense polycrystal at 0 K. They say how a perfect crystal gives at first, and nothing of when it yields or breaks. Our DFT code, VASP or ABINIT gives the forces and stresses, and our own scripts fit the constants to them. Outside our DFT code they also relax the atoms, and they correct VASP's stress for its cutoff."}, "notes": ["Our DFT code strained the relaxed crystal, in PBE+D3."], "caution": "Some of these results are doubtful; see the notes after them.", "values": {"bulk_modulus_in_GPa": 189, "shear_modulus_in_GPa": 94, "Young's_modulus_in_GPa": 242}, "structure": {"cell": {"a": 5.373, "c": 13.1}, "sites": [["La", "6a", 0, 0, 0.25], ["Al", "6b", 0, 0, 0], ["O", "18e", 0.4642, 0, 0.25]], "relaxed_in": "PBE+D3", "starting_structure": "a measured one from the Crystallography Open Database"}, "notes_on_the_results": {"notes": ["Elastic constants in GPa (atoms relaxed under strains of about 1%, x along a and y in the plane of a and b): C₁₁ = 323, C₁₂ = 141, C₁₃ = 98.7, C₃₃ = 376, C₄₄ = 113, C₁₄ = 53.4.", "A polycrystal, by Hill's mean: bulk modulus 189 GPa, shear modulus 94.2 GPa, Young's modulus 242 GPa, Poisson's ratio 0.29. The crystal is so anisotropic that the mean is only a rough guide, since Reuss's and Voigt's bounds put the shear modulus between 79.8 and 109 GPa."]}, "run_times": {"this_calculation": ["Our DFT code, PBE+D3 relaxation in a fixed cell for the elastic constants, 5 runs (10 atoms, 6×6×6 k-mesh): from 4 s (1 step) to 15 s (8 steps) on 4 vCPUs (AMD EPYC), summing to 57 s."]}}